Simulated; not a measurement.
{"formula": "MgHg2Te3", "space_group": "Cmc2_1", "property": "band gap", "method": {"name": "HSE06, without phonons or spin–orbit coupling, but for the values that name the coupling", "program": "dft", "known_error": "In our tests on 150 semiconductors to which it gave 1 to 4 eV, HSE06 missed the measured gap by 0.3 eV on average, and was up to about 1 eV too narrow in ionic ones."}, "notes": ["The change that spin–orbit coupling makes to the gap is from HSE06 made self-consistent with it.", "In our tests on 16 gaps under 4 eV, HSE06 with the coupling was 0.2 eV narrower than measured on average, and it can be 1 eV narrower in an ionic crystal."], "structure": {"cell": {"a": 13.738, "b": 7.936, "c": 7.547}, "sites": [["Mg", "4a", 0, 0.1654, 0], ["Hg", "8b", 0.167, 0.3314, 0.4991], ["Te", "4a", 0, 0.1616, 0.3684], ["Te", "8b", 0.1642, 0.3326, 0.8743]], "relaxed_in": "r²SCAN+rVV10", "starting_structure": "a calculated one from the Open Quantum Materials Database"}, "values": {"band_gap_eV": 1.12, "gap_type": "direct", "valence_top_at": "Γ", "conduction_bottom_at": "Γ", "least_direct_gap_eV": 1.12, "band_gap_with_spin_orbit_eV": 0.83, "least_direct_gap_with_spin_orbit_eV": 0.83}, "ground_state": {"method": "r²SCAN+rVV10", "program": "dft", "energy_above_hull_meV_per_atom": 18, "band_gap_eV": 0.75, "band_gap_with_spin_orbit_eV": 0.5, "magnetic_order": "none"}, "run_times": {"this_property": ["HSE06 single point with band energies (12 atoms, 36 k-points, bands at 1 k-point): 60 s on 16 vCPUs (AMD EPYC).", "HSE06 single point (12 atoms, 3×3×3 k-mesh): 18 s on 16 vCPUs (AMD EPYC).", "HSE06+SOC single point (12 atoms, 3×3×3 k-mesh): 1.9 min on 32 vCPUs (AMD EPYC).", "Together these used 81 vCPU-minutes."]}}